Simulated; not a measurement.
{"formula": "AuGeP2", "space_group": "I-42d", "property": "plasma frequency and Fermi velocity", "method": {"name": "r²SCAN", "program": "The DFT code and BoltzTraP2 26.3.1", "known_error": "In our tests on 28 metals, its plasma frequencies missed the measured ones by 13% in the median and were mostly too high, most of all in the magnets Fe and FeSn, at 1.7 and 2.6 times the measured."}, "notes": ["BoltzTraP2 interpolated the bands from 117 irreducible k-points. The sums over the Fermi surface are at 300 K, without spin–orbit coupling. The plasma frequency is Drude's, unscreened. All electrons are taken to have one mean free path λ, which isn't calculated. Correlations that make electrons heavier are left out."], "structure": {"cell": {"a": 5.563, "c": 10.72}, "sites": [["Au", "4a", 0, 0, 0], ["Ge", "4b", 0, 0, 0.5], ["P", "8d", 0.2577, 0.25, 0.125]], "relaxed_in": "r²SCAN", "starting_structure": "a calculated one from the Alexandria database"}, "values": {"plasma_frequency_eV": 3.9, "rms_fermi_velocity_1e5_m_per_s": 4.92, "resistivity_times_mean_free_path_1e-16_ohm_m2": 18.2, "lowest_plasma_frequency_eV": 3.86, "highest_plasma_frequency_eV": 3.98, "resistivity_times_mean_free_path_along_best_axis_1e-16_ohm_m2": 18.0, "resistivity_times_mean_free_path_along_worst_axis_1e-16_ohm_m2": 18.2}, "ground_state": {"method": "r²SCAN", "program": "dft", "energy_above_hull_meV_per_atom": 133, "magnetic_order": "none"}, "notes_on_the_results": {"notes": ["The plasma frequency is 3.86 eV in the ab plane and 3.98 along c, with a root mean square of 3.90. On their own k-mesh, these sums have 0.50 states per eV and atom at the Fermi level.", "The resistivity times λ is 18.2 × 10⁻¹⁶ Ω m² in the ab plane and 18.0 along c, with a harmonic mean of 18.2."]}, "run_times": {"this_property": ["r²SCAN single point with band energies, 2 runs (8 atoms, 245 k-points): 14 s (bands at 117 k-points) and 23 s (bands at 50 k-points) on 4 vCPUs.", "r²SCAN single point with band energies (8 atoms, 245 k-points, bands at 320 k-points): 31 s on 16 vCPUs (Intel Xeon).", "BoltzTraP2, band interpolation and Boltzmann transport, 2 runs (8 atoms, 4 bands): 6 s (50 irreducible k-points) and 6 s (117 irreducible k-points) on 4 vCPUs (AMD EPYC).", "Together these used 12 vCPU-minutes."]}}